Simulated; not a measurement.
{"formula": "AgCO2N6", "space_group": "P2/c", "property": "effective masses", "method": {"name": "r²SCAN without spin–orbit coupling or phonons, as the bare bands' conductivity masses, averaged over each edge's carriers at 300 K", "program": "The DFT code and BoltzTraP2 26.3.1"}, "notes": ["A carrier's mass is the harmonic mean over directions.", "The distance to the next band is the least at one k-point, among the states within 0.1 eV of the edge.", "Coordinates of k are in the reciprocal axes of the conventional cell.", "The remaining notes are on the crystal's structure and ground state.", "r²SCAN puts Cu's and Ag's filled d levels too high, so such a compound's gap is typically 0.6 to 1.1 eV too narrow, and can close."], "caution": "Some of these results are doubtful; see the notes after them.", "values": {"electron_mass_mₑ": 9.9, "electron_masses_by_direction_mₑ": {"at 4° from c": 4.4, "at 4° from the normal to the bc plane": 21, "along b": 36}, "electron_density_of_states_mass_mₑ": 9.6, "effective_density_of_conduction_states_at_300_K_per_cm3": 7.5e+20, "conduction_bottom_at": "zone-boundary point k = (0.5, 0.5, 0)", "distance_to_the_next_conduction_band_eV": 0.0, "hole_mass_mₑ": 2.5, "hole_masses_by_direction_mₑ": {"at 7° from the normal to the bc plane": 1.5, "along b": 3.2, "at 7° from c": 4.2}, "hole_density_of_states_mass_mₑ": 2.3, "effective_density_of_valence_states_at_300_K_per_cm3": 8.9e+19, "valence_top_at": "zone-boundary point k = (0, 0.5, 0)", "distance_to_the_next_valence_band_eV": 0.0}, "structure": {"cell": {"a": 6.696, "b": 5.107, "c": 14.26, "beta": 93.16}, "sites": [["Ag", "2a", 0, 0, 0], ["Ag", "2e", 0, 0.0139, 0.25], ["C", "4g", 0.4575, 0.2053, 0.2026], ["O", "4g", 0.0244, 0.3784, 0.8658], ["O", "4g", 0.3261, 0.3049, 0.8215], ["N", "4g", 0.2014, 0.448, 0.8568], ["N", "4g", 0.2436, 0.3065, 0.3863], ["N", "4g", 0.2613, 0.1627, 0.0813], ["N", "4g", 0.2707, 0.149, 0.1756], ["N", "4g", 0.4308, 0.2286, 0.0495], ["N", "4g", 0.4428, 0.2556, 0.3754]], "relaxed_in": "r²SCAN", "starting_structure": "a calculated one from the Materials Cloud three-dimensional crystals database, as copied in the data set Massive Atomic Diversity"}, "ground_state": {"method": "r²SCAN", "program": "dft", "energy_above_hull_meV_per_atom": 772, "magnetic_order": "none"}, "notes_on_the_results": {"on_the_method": {"known_error": "We have no test on bands as narrow as its electrons', whose masses depend strongly on the functional, and whose real carriers often hop as small polarons, while in our tests the holes' masses of nine semiconductors were 13% off HSE06's."}}, "run_times": {"this_property": ["r²SCAN single point with band energies, 5 runs (40 atoms, 24 k-points): from 36 s (bands at 39 k-points) to 4.0 min (bands at 320 k-points) on 16 vCPUs (Intel Xeon), summing to 7.5 min.", "BoltzTraP2, band interpolation and Boltzmann transport (40 atoms, 6 bands, 497 irreducible k-points): 5 s on 4 vCPUs (Intel Xeon).", "Together these used 2.0 vCPU-hours."]}}